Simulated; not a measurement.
{"formula": "Ba2TiTe4", "space_group": "P2_1/m", "property": "Bader charges", "method": {"name": "r²SCAN+rVV10, with Bader's analysis of the density", "program": "our DFT code", "known_error": "In our tests on over 100 crystals, our DFT code's and VASP's mean charges of an element differed by 0.01 e in the median, and by about 0.3 e at most, in perchlorates, where our DFT code's match a calculation with all the electrons."}, "notes": ["Sites are numbered by element in the order of the structure's list, and are given only where an element's atoms differ by 0.05 e or more.", "A Bader charge is not an oxidation state: in a salt it's usually smaller, and in an alloy it also counts how the atoms share the space.", "Our own script averages the atoms' charges, and gives any maximum of the density on a bond between two like atoms of a non-metal or metalloid to those atoms.", "The values leave out spin–orbit coupling.", "The remaining notes are on the crystal's structure and ground state.", "The gap in r²SCAN+rVV10 is typically 20 to 30% too narrow, by our tests."], "values": {"mean_charges_e": {"Ba": 1.44, "Ti": 1.46, "Te": -1.08}, "charges_of_unlike_sites_e": {"Te1": -1.12, "Te2": -1.13, "Te3": -1.05}, "mean_basin_volumes_Å3": {"Ba": 29.4, "Ti": 12.3, "Te": 48.1}}, "structure": {"cell": {"a": 7.553, "b": 7.524, "c": 9.801, "beta": 108.8}, "sites": [["Ba", "2e", 0.2127, 0.25, 0.0433], ["Ba", "2e", 0.2809, 0.25, 0.5777], ["Ti", "2e", 0.7862, 0.25, 0.205], ["Te", "2e", 0.5793, 0.25, 0.3711], ["Te", "2e", 0.6183, 0.25, 0.9287], ["Te", "4f", 0.0209, 0.5102, 0.2729]], "relaxed_in": "r²SCAN+rVV10", "starting_structure": "a calculated one from the Alexandria database"}, "ground_state": {"method": "r²SCAN+rVV10", "program": "our DFT code", "energy_above_hull_meV_per_atom": 36, "magnetic_order": "none"}, "run_times": {"this_property": ["Our DFT code, r²SCAN+rVV10 single point with Bader charges (14 atoms, 72 k-points): 23 s on 16 vCPUs (AMD EPYC)."]}}